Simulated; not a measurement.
{"formula": "CsK2AlO3", "space_group": "C2/m", "property": "spin–orbit splittings at the band edges", "method": {"name": "r²SCAN with spin–orbit coupling", "program": "dft", "known_error": "In our tests on 11 semiconductors with no atom heavier than tellurium, r²SCAN's split-off energies were typically 5% under the measured ones (in Carrier and Wei, arXiv:cond-mat/0403409), while its gaps are usually too narrow, and its spin splittings have had only one test against measurement (Sakano et al., arXiv:1205.3005)."}, "notes": ["The bands, and so the gap, were made self-consistent with spin–orbit coupling, with no atom moved.", "The crystal has an inversion, which with time reversal keeps every level twofold, so no band's spins are split.", "Coordinates of k are in the reciprocal axes of the conventional cell.", "The remaining notes are on the crystal's structure and ground state.", "The gap in r²SCAN is typically 20 to 30% too narrow, by our tests."], "values": {"r²SCAN_gap_without_the_coupling_eV": 3.61, "r²SCAN_gap_with_the_coupling_eV": 3.61, "valence_top_at": "zone-boundary point k = (0, 1, 0.5)", "conduction_bottom_at": "Γ", "valence_spin_splitting_meV": 0, "valence_spin_splitting_coefficient_α_eV_Å": 0, "conduction_spin_splitting_meV": 0, "conduction_spin_splitting_coefficient_α_eV_Å": 0}, "structure": {"cell": {"a": 6.838, "b": 11.49, "c": 6.929, "beta": 104.22}, "sites": [["Cs", "4g", 0, 0.2103, 0], ["K", "4h", 0, 0.2859, 0.5], ["K", "4i", 0.1371, 0, 0.3641], ["Al", "4i", 0.3584, 0, 0.8353], ["O", "4i", 0.3653, 0, 0.1021], ["O", "8j", 0.2446, 0.1242, 0.7066]], "relaxed_in": "r²SCAN", "starting_structure": "a calculated one, made by putting other elements into a structure from the Materials Project or the Crystallography Open Database and relaxing it with the learned potential PET-OMat"}, "ground_state": {"method": "r²SCAN", "program": "dft", "energy_above_hull_meV_per_atom": 3, "magnetic_order": "none"}, "notes_on_the_results": {"notes": ["Without the coupling, neither edge is a threefold level that lies clear of the other bands, so no split-off energy is given."]}, "run_times": {"this_property": ["r²SCAN+SOC single point with band energies (14 atoms, 36 k-points, with a search for the band edges over many further k-points): 13 s on 16 vCPUs (AMD EPYC)."]}}